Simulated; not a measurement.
{"formula": "Hf6RuIr5", "space_group": "P2/m", "property": "orbital make-up of the electronic states", "method": {"name": "r²SCAN, with Löwdin's projections of the states", "program": "our DFT code", "known_error": "In our tests on 61 crystals, our DFT code and VASP agreed within 0.05 eV on a centre and 1 point on a share nine times in ten, but another choice of orbitals often changes a share by 10 to 60% of itself, and typically moves a centre by 0.1 eV, or by 0.3 for an early metal's d and 0.7 for a metal's p."}, "notes": ["Our DFT code projects the states on free atoms' orbitals, made orthogonal by Löwdin's method, and our own script averages over energy, so counts and shares are approximate.", "A shell's centre is the mean energy of the middle 80% of its filled states, over all its element's atoms, and its marks are the means around their 10% and 90% points. Its count includes its share of the bonds, so a formally empty shell has one too.", "Energies are from the Fermi level, and states are counted down to −12 eV, or −17 for Hf 5d. A shell may have gaps between its marks, so its centre is a mean and needn't be a level. Weight in a distant band can pull a mark far out, and the centre too.", "Densities of states are of both spins, and are converged to about 5%, except beside narrow peaks and in dips. Those at the Fermi level are averaged over about 0.1 eV, so beside a steep edge they take in its tail.", "The rest of the states lies in shells that aren't named, such as most elements' outer s, or in no orbital, as between the atoms. Most metals' empty p shells aren't projected on, so their neighbours' counts and shares take in part of that weight.", "These states are calculated without spin–orbit coupling, which would split Hf 5d and Ir 5d."], "structure": {"cell": {"a": 4.732, "b": 6.201, "c": 7.32, "beta": 104.92}, "sites": [["Hf", "2i", 0, 0.2502, 0], ["Hf", "4o", 0.3587, 0.2499, 0.6626], ["Ru", "1d", 0.5, 0, 0], ["Ir", "1e", 0.5, 0.5, 0], ["Ir", "2m", 0.1183, 0, 0.317], ["Ir", "2n", 0.1148, 0.5, 0.3179]], "relaxed_in": "r²SCAN", "starting_structure": "a calculated one from the Alexandria database"}, "values": {"filled_shells": {"Hf 5d": {"electrons_per_atom": 2.9, "centre_eV": -3.47, "lower_mark_eV": -5.7, "upper_mark_eV": -0.8}, "Ru 4d": {"electrons_per_atom": 7.4, "centre_eV": -2.81, "lower_mark_eV": -4.8, "upper_mark_eV": -1.6}, "Ir 5d": {"electrons_per_atom": 7.9, "centre_eV": -3.61, "lower_mark_eV": -5.3, "upper_mark_eV": -1.8}}, "states_at_the_fermi_level_per_eV_per_atom": 0.51, "mean_states_per_eV_per_atom_in_ranges_from_the_fermi_level": {"−1.5 to 0 eV": 0.4, "−0.3 to 0 eV": 0.48, "0 to 0.3 eV": 0.54, "0 to 1.5 eV": 0.87}, "shares_at_the_fermi_level_percent": {"Hf 5d": 45, "Ir 5d": 31, "Ru 4d": 7, "the rest": 17}, "states_at_the_fermi_level_per_eV_per_atom_of_its_element": {"Hf 5d": 0.45, "Ru 4d": 0.44, "Ir 5d": 0.38}}, "ground_state": {"method": "r²SCAN", "program": "our DFT code", "energy_above_hull_meV_per_atom": 73, "magnetic_order": "none"}, "notes_on_the_results": {"notes": ["Within 1.5 eV of the Fermi level the density of states, per eV and atom and averaged over about 0.1 eV, is highest (1.20) at +1.10 eV. Within 1.5 eV of the Fermi level it is lowest (0.29) at −1.25 eV."]}, "run_times": {"this_property": ["Our DFT code, r²SCAN single point with density of states (12 atoms, 240 k-points, 1,540-point k-mesh for the density of states): 1.7 min on 16 vCPUs (Intel Xeon)."]}}